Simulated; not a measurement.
{"formula": "Ba8Bi4O17", "space_group": "Cm", "property": "spin–orbit splittings at the band edges", "method": {"name": "r²SCAN with spin–orbit coupling", "program": "dft", "known_error": "In our tests on 11 semiconductors with no atom heavier than tellurium, r²SCAN's split-off energies were typically 5% under the measured ones (in Carrier and Wei, arXiv:cond-mat/0403409), while its gaps are usually too narrow, and its spin splittings have had only one test against measurement (Sakano et al., arXiv:1205.3005)."}, "notes": ["The bands, and so the gap, were made self-consistent with spin–orbit coupling, with no atom moved.", "Coordinates of k are in the reciprocal axes of the conventional cell.", "The remaining notes are on the crystal's structure and ground state.", "The gap in r²SCAN is typically 20 to 30% too narrow, by our tests."], "caution": "The crystal's structure or ground state is in some doubt; see the notes after the results.", "structure": {"cell": {"a": 19.806, "b": 8.801, "c": 6.284, "beta": 107.24}, "sites": [["Ba", "2a", 0, 0, 0], ["Ba", "2a", 0.3643, 0, 0.3025], ["Ba", "4b", 0.0204, 0.2381, 0.5123], ["Ba", "4b", 0.1906, 0.2364, 0.1719], ["Ba", "4b", 0.3287, 0.2563, 0.7841], ["Bi", "2a", 0.1789, 0, 0.654], ["Bi", "2a", 0.514, 0, 0.0137], ["Bi", "2a", 0.6747, 0, 0.6546], ["Bi", "2a", 0.8414, 0, 0.3322], ["O", "2a", 0.1116, 0, 0.3262], ["O", "2a", 0.0905, 0, 0.7783], ["O", "2a", 0.2663, 0, 0.5264], ["O", "2a", 0.25, 0, 0.9778], ["O", "2a", 0.459, 0, 0.6762], ["O", "2a", 0.5703, 0, 0.3655], ["O", "2a", 0.6081, 0, 0.94], ["O", "2a", 0.7398, 0, 0.4316], ["O", "2a", 0.7791, 0, 0.984], ["O", "2a", 0.8899, 0, 0.6787], ["O", "2a", 0.9431, 0, 0.3054], ["O", "4b", 0.1758, 0.2428, 0.6555], ["O", "4b", 0.331, 0.2674, 0.3358], ["O", "4b", 0.4658, 0.1976, 0.0674]], "relaxed_in": "r²SCAN", "starting_structure": "a calculated one from the Materials Project"}, "values": {"r²SCAN_gap_without_the_coupling_eV": 1.31, "r²SCAN_gap_with_the_coupling_eV": 1.29, "valence_top_at": "zone-boundary point k = (0, 0, 0.5)", "conduction_bottom_at": "near k = (0.1, 0.01, −0.48)", "valence_spin_splitting_meV": 0, "valence_spin_splitting_coefficient_α_eV_Å": "under 0.05", "conduction_spin_splitting_meV": 7, "conduction_spin_splitting_coefficient_α_eV_Å": 0.1}, "ground_state": {"method": "r²SCAN", "program": "dft", "energy_above_hull_meV_per_atom": 10, "magnetic_order": "none"}, "notes_on_the_results": {"notes": ["Without the coupling, neither edge is a threefold level that lies clear of the other bands, so no split-off energy is given.", "Spins at the valence edge: the band's two branches lie within 1 meV of each other. Near the zone-boundary point k = (0, 0, 0.5) they have no splitting that is linear in k, or one with a coefficient under 0.05 eV Å. The fit gives about 0.045, which is too small to be resolved here.", "Spins at the conduction edge: the band's two branches lie 7.5 meV apart. The edge lies 0.045 Å⁻¹ from the zone-boundary point k = (0, 0, 0.5), where time reversal makes them meet, and 1.3 meV lower than the band there. Near that point they part by 2αk, with a linear coefficient α of 0.10 eV Å roughly along [1 0 3], 0.08 along [0 1 0], and next to nothing at right angles to both. The spins mix Rashba's pattern with Dresselhaus's. Their component along any one axis makes up at most 60% of their squared length, with each direction of k weighted by its splitting squared. Rashba's pattern makes up 47% of the spins' squared length, with the same weights.", "The remaining notes are on the crystal's structure and ground state.", "The crystal's relaxation moved far from the starting structure."]}, "run_times": {"this_property": ["r²SCAN+SOC single point with band energies (29 atoms, 24 k-points, with a search for the band edges over many further k-points): 2.5 min on 16 vCPUs (AMD EPYC)."]}}